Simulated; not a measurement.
{"material": "amorphous SiO₂/largely crystalline HfO₂ with an oxide layer of 75% Sn and 25% Ag", "family": "dipole layers between amorphous silica and largely crystalline hafnia", "design": {"dopant": "Sn", "codopant": "Ag", "share": 25}, "added_cations_1e14_per_cm2": {"Ag": 1.81, "Sn": 5.44}, "method": "Learned potentials made this structure. NEP89 quenched the two films, and PET-MAD relaxed them, and then, with every mass set to 25 u, melted the middle of the stack at 5000 K, held it at 3200 K for 4.5 ps, cooled it to 1400 K in 9 ps and then to 100 K, and relaxed it. r²SCAN at 500 eV (PAW, Γ point, dipole correction) then relaxed it for up to 12 steps, towards 0.12 eV/Å. Atoms tagged 0 stayed where the potentials put them, and those tagged 2 moved as one body. The undoped stacks' and crystalline oxides' values were calculated beforehand in the DFT code, with the same PAW files. A threshold shift is the vacuum step of a blank, which is the same stack with a layer of HfO₂, less this stack's.", "check_against_measurements": "This method missed its check: for six elements, differences between mean shifts were 0.32 V off, where 0.25 was allowed and predicting no change gives 0.44. That supports a large change's direction, and not its size. The other quantities are unchecked. No measured shift was compared for Ag. No measured shift was compared for Sn.", "limits": "There is no silicon channel, gate metal or fixed charge, and the layer was put at the interface by hand. The potentials have no explicit long-range electrostatics. PET-MAD's energies favour large dipoles more than r²SCAN's do, so it probably exaggerates differences between layers. The slab's free faces can set its gap. The melt's height is fixed by an assumed volume for each oxide, which the added thickness mostly repeats.", "note": "This is one small glass. Its step scatters from glass to glass by 0.6 to 1.2 V, depending on the layer, so only the mean of many is a prediction. A state's shares are as the DFT code divides it among the atoms, and another division would give other shares.", "zero_of_the_shifts": "The blank only adds HfO₂ to HfO₂, which should shift nothing, yet its vacuum step lies 0.26 ± 0.05 V from that of the stack with no layer, for an unknown cause. So the zero of these shifts is unsure by about that much, and those from the blank were mostly more negative than the measured ones. This layer's mean shift is negative from the blank and positive from the stack with no layer, so the calculation doesn't show which way it moves a threshold.", "threshold_shift_of_all_cells_V": {"mean": -0.268, "standard_error": 0.071, "cells": 116, "mean_from_the_stack_with_no_layer": 0.018}, "r2SCAN": {"vacuum_step_hafnia_less_silica_eV": -1.412, "slab_gap_eV": 1.417, "highest_filled_state_shares": {"Si": 0.0, "O": 0.34, "Hf": 0.01, "Sn": 0.02, "Ag": 0.63}, "lowest_empty_state_shares": {"Si": 0.01, "O": 0.58, "Hf": 0.03, "Sn": 0.34, "Ag": 0.04}, "threshold_shift_V": -0.44, "largest_force_left_eV_per_angstrom": 0.117, "dopants": {"Ag": {"effective_coordination_number": 2.62, "oxygen_bond_angstrom": 2.229, "share_of_its_oxygens_on_Si": 0.17, "share_of_its_oxygens_on_Hf": 0.67}, "Sn": {"effective_coordination_number": 4.55, "oxygen_bond_angstrom": 2.011, "share_of_its_oxygens_on_Si": 0.16, "share_of_its_oxygens_on_Hf": 0.58}}, "Si_O_Si_bridges": 47, "oxygens_on_one_Si": 3, "O_O_bonds": 0}, "structure_from_the_learned_potentials": {"cell_angstrom": [10.5, 10.5, 29.0], "elements": "Si Si Si O O O O O Si O O O O O O O O O Si O Si O O O Si O O O O O Si O Si O O Si Si O Si Si Si O O O Si O O O Si O O Si O Si Si O O O O O O O O Si O O O Si Si O Si Si Hf O O Hf Hf O Hf O O O O O O Hf O Hf O Hf Hf O O Hf Hf O O O O Hf O O Hf O O O O Hf Hf Hf O Hf O O O O O Hf O O O O O Hf O Hf Hf O Hf O O O Hf O Hf O O O O O Hf O O O O O O Sn O O O Sn Ag O Sn Ag Sn O O Sn O Sn O O O", "tags": "101000110010010110110100101010110101100011110110011011010001100101011000122122212221121222221212122211121121112211112121112121221111222221211121111111111111111111111", "positions_angstrom": [[4.806, 8.186, 11.264], [5.356, 6.507, 5.81], [5.478, 1.693, 9.135], [4.18, 5.397, 5.649], [1.628, 4.806, 5.577], [1.114, 8.47, 7.744], [4.794, 2.649, 10.236], [4.784, 4.026, 12.451], [8.049, 5.33, 6.021], [6.78, 2.412, 8.474], [8.23, 3.002, 14.932], [6.089, 2.103, 5.957], [2.906, 4.525, 7.873], [3.475, 1.682, 12.383], [0.042, 10.028, 5.945], [8.72, 3.011, 11.442], [4.865, 6.794, 12.092], [6.75, 5.894, 5.216], [2.922, 5.599, 9.107], [5.696, 9.304, 12.037], [1.043, 8.726, 6.151], [5.42, 7.995, 9.772], [2.514, 9.02, 5.592], [9.442, 9.755, 8.278], [0.519, 1.776, 9.491], [4.476, 9.098, 7.496], [3.265, 8.672, 11.163], [7.927, 3.803, 6.53], [1.598, 10.294, 12.368], [8.487, 1.21, 6.727], [9.638, 4.104, 10.635], [1.905, 1.527, 10.336], [0.017, 8.71, 8.901], [10.386, 5.074, 11.736], [3.513, 2.834, 5.936], [1.946, 1.36, 11.99], [8.99, 1.39, 11.725], [0.571, 7.324, 5.491], [4.574, 1.642, 6.309], [4.758, 7.742, 8.33], [4.741, 2.524, 11.851], [9.972, 1.016, 10.485], [5.86, 0.344, 9.941], [5.948, 1.54, 12.334], [0.358, 5.767, 5.93], [0.205, 3.348, 9.671], [0.871, 9.263, 10.128], [5.62, 6.753, 7.392], [9.351, 6.058, 8.456], [1.545, 5.871, 9.942], [8.818, 5.015, 9.58], [4.083, 9.208, 5.915], [3.999, 5.212, 10.256], [1.22, 5.991, 11.54], [9.804, 0.37, 7.149], [9.68, 7.398, 9.29], [4.896, 7.964, 5.19], [0.142, 5.61, 7.551], [4.504, 1.344, 7.914], [7.919, 0.193, 11.533], [2.496, 5.416, 12.365], [0.369, 1.413, 7.853], [4.37, 0.25, 5.491], [4.065, 5.382, 11.898], [9.456, 5.36, 5.195], [10.068, 1.591, 16.124], [3.315, 7.041, 8.496], [1.696, 8.937, 11.466], [6.332, 0.187, 11.489], [8.207, 6.273, 7.342], [3.06, 4.377, 6.249], [7.349, 2.369, 6.938], [6.288, 7.51, 18.506], [9.928, 5.15, 23.753], [6.431, 7.957, 23.809], [8.18, 10.053, 19.633], [1.182, 9.108, 23.378], [9.93, 10.4, 23.755], [8.179, 3.858, 23.382], [6.244, 7.656, 16.41], [1.18, 7.638, 21.987], [1.178, 5.114, 21.796], [2.929, 5.151, 23.749], [2.934, 6.189, 20.162], [4.686, 6.132, 18.231], [2.93, 1.275, 22.279], [1.241, 0.895, 18.232], [8.182, 9.107, 23.382], [6.427, 2.708, 23.81], [6.429, 1.271, 22.284], [1.179, 3.858, 23.377], [8.177, 2.387, 21.996], [6.543, 3.7, 19.799], [2.931, 6.524, 22.279], [8.236, 4.838, 19.643], [4.688, 10.364, 21.797], [6.427, 8.986, 19.944], [2.931, 7.961, 23.805], [4.685, 5.115, 21.797], [4.68, 3.858, 23.38], [4.717, 3.312, 18.145], [6.256, 1.557, 16.238], [1.181, 10.054, 19.718], [8.18, 7.637, 21.993], [1.212, 8.653, 18.262], [10.455, 4.404, 15.326], [8.179, 5.111, 21.799], [2.887, 7.464, 18.505], [10.044, 7.49, 18.399], [2.88, 2.243, 18.379], [4.682, 7.639, 21.991], [9.928, 1.272, 22.282], [2.92, 8.953, 20.044], [9.884, 3.65, 19.748], [1.164, 6.134, 18.245], [6.526, 6.224, 20.105], [8.179, 10.362, 21.8], [6.415, 2.217, 18.388], [6.429, 5.148, 23.756], [9.87, 1.0, 20.054], [2.926, 3.695, 19.86], [7.91, 9.736, 15.076], [1.178, 10.364, 21.795], [10.077, 2.122, 18.306], [9.933, 7.96, 23.805], [4.617, 10.04, 19.743], [4.684, 9.108, 23.38], [1.178, 2.387, 21.988], [1.173, 4.778, 19.675], [1.195, 3.389, 18.049], [6.439, 1.02, 20.036], [9.856, 6.214, 20.116], [6.431, 6.522, 22.283], [4.68, 2.389, 21.99], [9.929, 6.523, 22.281], [6.43, 10.398, 23.758], [2.931, 10.401, 23.748], [8.21, 0.845, 17.97], [2.928, 2.71, 23.803], [4.612, 8.651, 18.225], [4.692, 4.779, 19.672], [2.997, 1.015, 20.111], [9.93, 2.71, 23.807], [9.872, 8.973, 19.893], [8.118, 8.535, 18.072], [4.452, 9.492, 14.968], [8.299, 5.935, 17.894], [10.294, 2.668, 14.354], [1.109, 2.456, 12.861], [1.045, 7.546, 12.036], [4.275, 5.852, 14.497], [8.168, 7.936, 15.826], [3.728, 4.051, 15.475], [9.324, 1.24, 13.314], [8.564, 4.683, 16.11], [1.476, 5.938, 15.641], [4.5, 7.513, 15.435], [9.996, 7.534, 16.371], [8.198, 3.379, 17.74], [8.147, 1.052, 15.737], [2.853, 7.437, 16.466], [4.512, 0.579, 16.056], [3.176, 2.012, 16.198], [7.93, 6.133, 14.962], [4.621, 0.765, 18.088]]}, "structure_after_r2SCAN": {"cell_angstrom": [10.5, 10.5, 29.0], "elements": "Si Si Si O O O O O Si O O O O O O O O O Si O Si O O O Si O O O O O Si O Si O O Si Si O Si Si Si O O O Si O O O Si O O Si O Si Si O O O O O O O O Si O O O Si Si O Si Si Hf O O Hf Hf O Hf O O O O O O Hf O Hf O Hf Hf O O Hf Hf O O O O Hf O O Hf O O O O Hf Hf Hf O Hf O O O O O Hf O O O O O Hf O Hf Hf O Hf O O O Hf O Hf O O O O O Hf O O O O O O Sn O O O Sn Ag O Sn Ag Sn O O Sn O Sn O O O", "tags": "101000110010010110110100101010110101100011110110011011010001100101011000122122212221121222221212122211121121112211112121112121221111222221211121111111111111111111111", "positions_angstrom": [[4.816, 8.211, 11.207], [5.356, 6.507, 5.81], [5.478, 1.687, 9.104], [4.18, 5.397, 5.649], [1.628, 4.806, 5.577], [1.114, 8.47, 7.744], [4.798, 2.644, 10.188], [4.902, 3.944, 12.376], [8.049, 5.33, 6.021], [6.78, 2.412, 8.474], [8.17, 2.841, 14.362], [6.089, 2.103, 5.957], [2.906, 4.525, 7.873], [3.562, 1.612, 12.343], [0.042, 10.028, 5.945], [8.78, 2.933, 11.341], [4.78, 6.93, 12.203], [6.75, 5.894, 5.216], [2.984, 5.588, 9.164], [5.773, 9.282, 11.952], [1.043, 8.726, 6.151], [5.466, 7.938, 9.757], [2.514, 9.02, 5.592], [9.442, 9.755, 8.278], [0.626, 1.789, 9.434], [4.476, 9.098, 7.496], [3.3, 8.73, 11.028], [7.927, 3.803, 6.53], [1.668, 10.268, 12.322], [8.487, 1.21, 6.727], [9.68, 4.078, 10.584], [2.026, 1.468, 10.222], [0.017, 8.71, 8.901], [10.358, 5.072, 11.702], [3.513, 2.834, 5.936], [2.048, 1.296, 11.867], [9.015, 1.297, 11.5], [0.571, 7.324, 5.491], [4.574, 1.642, 6.309], [4.758, 7.742, 8.33], [4.823, 2.474, 11.787], [10.089, 0.975, 10.366], [5.781, 0.296, 9.856], [6.045, 1.478, 12.232], [0.358, 5.767, 5.93], [0.311, 3.351, 9.674], [0.854, 9.225, 10.144], [5.62, 6.753, 7.392], [9.351, 6.058, 8.456], [1.548, 5.855, 9.915], [8.838, 4.965, 9.536], [4.083, 9.208, 5.915], [4.001, 5.316, 10.41], [1.227, 5.943, 11.504], [9.804, 0.37, 7.149], [9.673, 7.396, 9.291], [4.896, 7.964, 5.19], [0.142, 5.61, 7.551], [4.504, 1.344, 7.914], [7.949, 0.136, 11.204], [2.415, 5.265, 12.36], [0.369, 1.413, 7.853], [4.37, 0.25, 5.491], [4.075, 5.37, 12.179], [9.456, 5.36, 5.195], [9.971, 1.344, 15.608], [3.315, 7.041, 8.496], [1.743, 8.906, 11.429], [6.371, 0.137, 11.347], [8.207, 6.273, 7.342], [3.06, 4.377, 6.249], [7.349, 2.369, 6.938], [6.22, 7.183, 17.797], [9.839, 4.795, 23.045], [6.343, 7.602, 23.1], [8.079, 9.734, 18.918], [1.093, 8.753, 22.67], [9.841, 10.045, 23.046], [8.09, 3.502, 22.674], [6.141, 7.428, 15.681], [1.091, 7.283, 21.279], [1.09, 4.759, 21.087], [2.84, 4.795, 23.041], [2.853, 5.858, 19.44], [4.618, 5.805, 17.505], [2.841, 0.919, 21.571], [1.134, 0.587, 17.584], [8.093, 8.752, 22.674], [6.338, 2.352, 23.101], [6.34, 0.916, 21.576], [1.09, 3.503, 22.669], [8.089, 2.031, 21.288], [6.43, 3.362, 19.146], [2.842, 6.169, 21.571], [8.12, 4.514, 18.964], [4.599, 10.008, 21.088], [6.355, 8.638, 19.244], [2.842, 7.605, 23.096], [4.596, 4.759, 21.089], [4.591, 3.503, 22.671], [4.618, 3.001, 17.451], [6.164, 1.327, 15.506], [1.098, 9.71, 19.016], [8.092, 7.282, 21.285], [1.137, 8.338, 17.541], [10.326, 4.268, 14.976], [8.09, 4.756, 21.091], [2.819, 7.15, 17.785], [9.976, 7.19, 17.686], [2.779, 1.917, 17.721], [4.594, 7.283, 21.283], [9.839, 0.917, 21.574], [2.842, 8.614, 19.323], [9.786, 3.343, 19.101], [1.083, 5.828, 17.531], [6.427, 5.895, 19.403], [8.09, 10.007, 21.091], [6.325, 1.915, 17.711], [6.34, 4.793, 23.048], [9.754, 0.656, 19.379], [2.835, 3.369, 19.183], [7.796, 9.519, 14.398], [1.089, 10.008, 21.087], [9.969, 1.826, 17.69], [9.844, 7.604, 23.097], [4.547, 9.709, 19.028], [4.595, 8.753, 22.672], [1.089, 2.032, 21.28], [1.083, 4.468, 18.968], [1.102, 3.071, 17.391], [6.335, 0.678, 19.337], [9.758, 5.893, 19.391], [6.342, 6.166, 21.575], [4.592, 2.033, 21.282], [9.84, 6.168, 21.573], [6.342, 10.043, 23.05], [2.842, 10.045, 23.04], [8.079, 0.572, 17.281], [2.839, 2.355, 23.095], [4.546, 8.324, 17.528], [4.593, 4.458, 18.966], [2.93, 0.668, 19.411], [9.841, 2.354, 23.098], [9.778, 8.646, 19.164], [8.019, 8.27, 17.331], [4.256, 9.292, 14.259], [8.104, 5.692, 17.226], [10.285, 2.555, 14.021], [1.146, 2.414, 12.621], [1.155, 7.504, 12.037], [4.254, 5.528, 13.978], [8.074, 7.729, 15.134], [3.51, 3.765, 14.95], [9.36, 1.016, 13.063], [8.371, 4.512, 15.498], [1.349, 5.825, 14.894], [4.435, 7.345, 14.686], [9.891, 7.288, 15.67], [8.067, 3.14, 17.129], [8.075, 0.84, 15.028], [2.82, 7.205, 15.74], [4.415, 0.374, 15.331], [3.005, 1.713, 15.552], [7.832, 5.93, 14.268], [4.549, 0.445, 17.363]]}, "run_times": ["melt and quench of 2 cells with the learned potential PET-MAD, 64 runs (165 atoms): 2,189 to 5,012 s each on 4 vCPUs (AMD EPYC, Intel Xeon).", "r²SCAN relaxation, 127 runs (165 atoms): 136 to 1,533 s each on 16 vCPUs (AMD EPYC, Intel Xeon).", "HSE06 single point, 4 runs (165 atoms): 758 to 1,166 s each on 16 vCPUs (Intel Xeon)."]}